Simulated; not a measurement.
{"formula": "SrAl12O19", "space_group": "P6_3/mmc", "property": "thermal expansion", "method": {"name": "harmonic phonons by finite displacements in r²SCAN", "program": "Our DFT code for the forces and phonopy 4.13 for the interpolation, with our own scripts for the force constants and sums", "known_error": "In our tests of r²SCAN, 11 of 136 crystals with a measured structure had an imaginary mode, and in 7 crystals whose lowest mode was at 20i to 73i cm⁻¹, VASP's lay within 9 cm⁻¹ of it."}, "notes": ["The remaining notes are on the crystal's structure and ground state.", "The gap in r²SCAN is typically 20 to 30% too narrow, by our tests."], "caution": "Some of these results are doubtful; see the notes after them.", "structure": {"cell": {"a": 5.572, "c": 21.923}, "sites": [["Sr", "2c", "1/3", "2/3", 0.25], ["Al", "2a", 0, 0, 0], ["Al", "2b", 0, 0, 0.25], ["Al", "4f", "1/3", "2/3", 0.5284], ["Al", "4f", "1/3", "2/3", 0.6906], ["Al", "12k", 0.1682, 0.3364, 0.1088], ["O", "4e", 0, 0, 0.1495], ["O", "4f", "1/3", "2/3", 0.0543], ["O", "6h", 0.8184, 0.6368, 0.25], ["O", "12k", 0.1548, 0.3096, 0.552], ["O", "12k", 0.4976, 0.9952, 0.1482]], "relaxed_in": "r²SCAN", "starting_structure": "a calculated one from the Materials Project"}, "values": {"mean_linear_expansion_at_300_K_1e-6_per_K": null}, "ground_state": {"method": "r²SCAN", "program": "our DFT code", "energy_above_hull_meV_per_atom": 0, "magnetic_order": "none"}, "notes_on_the_results": {"notes": ["No expansion was calculated, since the quasi-harmonic approximation needs every phonon to be real.", "There are imaginary modes at 4 of the 4 wavevectors that were calculated. The lowest calculated mode is 128i cm⁻¹ at M. It has 93% of its kinetic energy on Al, and moves the atoms mostly along c. Al moves furthest. So the crystal would distort at 0 K, unless zero-point motion prevents it. Heat can make such a structure stable, which harmonic phonons can't show."]}, "run_times": {"this_property": ["Our DFT code, r²SCAN single point (64 atoms, 32 k-points): 41 s on 4 vCPUs (AMD EPYC).", "Our DFT code, r²SCAN single point, 100 runs: from 23 s (64 atoms, 32 k-points) to 2.5 min (128 atoms, 16 k-points) on 16 vCPUs, summing to 91 min.", "Our DFT code, r²SCAN DFPT permittivity and Born charges with their ground state (64 atoms, 32 k-points, further k-points of its own for the field's response): 45 s on 16 vCPUs (AMD EPYC).", "phonopy, phonon spectrum and thermal properties from given force constants (64 atoms): 19 s on 4 vCPUs (AMD EPYC).", "phonopy, phonon density of states from given force constants (64 atoms): 9 s on 4 vCPUs (AMD EPYC).", "Together these used 24 vCPU-hours."]}}